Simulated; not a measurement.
{"material": "A free film of polar orthorhombic (Pca2₁) Hf0.5Zr0.5O2 with (101) faces, 8 layers of cations thick, at its crystal's own lattice, with 3 × (H2O taken up) on each face of the cell, with 1 × (H⁺ taken off on the polarisation's positive face and H⁺ added on its negative one) in the cell", "series": ["A free film of a compound in the phase polar orthorhombic (Pca2₁) with (101) faces, 8 layers of cations thick, at its crystal's own lattice, with 3 × (H2O taken up) on each face of the cell, with 1 × (H⁺ taken off on the polarisation's positive face and H⁺ added on its negative one) in the cell. What changes is the compound.", "A free film of polar orthorhombic (Pca2₁) Hf0.5Zr0.5O2 with (101) faces, at its crystal's own lattice, with 3 × (H2O taken up) on each face of the cell, with 1 × (H⁺ taken off on the polarisation's positive face and H⁺ added on its negative one) in the cell. What changes is the thickness.", "A free film of polar orthorhombic (Pca2₁) Hf0.5Zr0.5O2 with (101) faces, 8 layers of cations thick, at its crystal's own lattice, with n × (H2O taken up) on each face of the cell, with 1 × (H⁺ taken off on the polarisation's positive face and H⁺ added on its negative one) in the cell. What changes is the number n.", "A free film of polar orthorhombic (Pca2₁) Hf0.5Zr0.5O2 with (101) faces, 8 layers of cations thick, at its crystal's own lattice, with 3 × (H2O taken up) on each face of the cell. What changes is what cancels the polarisation's bound charge."], "method": "Plane-wave PAW DFT in VASP 6.6.1, with static nuclei and a 600 eV cutoff, on a neutral periodic film of Zr8Hf8O38H12 with 14 Å of vacuum and a dipole correction. It was cut from the crystal's r²SCAN+rVV10 structure (indexed on a cell of 5.248, 5.039 and 5.061 Å at 90.0°, 90.2° and 90.0°), with a face of 5.039 × 7.304 Å at 90.0°. Hf and Zr fill alternate planes, which cross the film. Energies are on a 2×1 k-mesh that is shifted off Γ. Levels are on a 2×2 one with Γ, which can miss a band's edge, and so are HSE06's energies, as differences from r²SCAN+rVV10's. One-shot HSE06 is HSE06's energy and levels on r²SCAN+rVV10's orbitals, without self-consistency. There is no vibrational energy, substrate or electrode. The learned potential PET-MAD, with an electrostatic term of ours, relaxed 1442 arrangements of a face on 1 cut of the crystal, with the inside held, and then 48 whole films. It also relaxed 4 starts made from the forms that like films take at another thickness or strain, in a smaller cell or in a like compound, or from its own with Hf and Zr exchanged. With steps from PET-MAD, r²SCAN+rVV10 relaxed 4 structures, and this is the lowest that keeps the phase. The others ended +0.04, +0.05 and +0.07 eV from it. No larger cell was searched, and no other phase unless this film or a like one fell into it. Every atom was free, with no symmetry. The other functionals' values are single points on that structure and on its crystal's. By our own marks, a film keeps its phase if at most a twentieth of its middle layers' bonds break, as few are new, and as vectors they lie within 0.35 Å of the crystal's on average. A bond that moves by over 1.2 Å counts as broken.", "known_errors": ["We have no measured energy for this sort of ending.", "The crystals' ionisation energies in HSE06, one-shot or self-consistent, against 9 from photoemission on oxides and GaN: 7% off on average (our mark is 10%), and 3 are too large in size; the changes between them are 71% off (mark 50%), and 24 of 27 go the right way. This missed our marks.", "A search with twice the effort, from another seed, found a lower form, by over 0.02 J/m², in 3 of 34 films with an ending or moved ions that keep their phase. The largest gain was 0.09 J/m², or 8% of their mean surface energy.", "The records give the forms so found, but a film with no such start may have missed as much.", "With hydrogen on the faces, the levels depend on which of several nearly tied arrangements is lowest. In 33 of our first 94 watered films with several forms, those within 0.1 eV of each other differed by over 0.5 eV in the vacuum's step, and by up to 1.9 eV, or 30% of an ionisation energy.", "In PBEsol, Quantum ESPRESSO's energies for each area differ from VASP's by 1.1% on average, in 82 of our bare films.", "On average over the 306 of our bare Hf0.5Zr0.5O2 films that had both, one-shot HSE06 differs from self-consistent HSE06 by 0.2% in the energy for each area, +0.05 eV (+0.6%) in the ionisation energy and +0.13 eV (+2.4%) in the gap."], "doubts": ["Some of these results are doubtful; see the notes after them."], "thickness_at_the_crystal's_density_nm": 1.45, "r²SCAN+rVV10_phase": "Of the 81 bonds that its middle has as cut, it has broken 0, and it has made 0 new. As vectors they lie 0.07 Å from the crystal's. The coordination there is 6.8. So it keeps its phase.", "energies": {"about": "The film's energy over that of its crystal and the gases, for the area of its two faces, so it's their mean. The cell takes up 6 H2O, as free molecules at 0 K.", "surface_energy_J_per_m2": {"r²SCAN+rVV10": -0.099, "r²SCAN": -0.149, "PBEsol": -0.194, "LDA": -0.452, "one-shot HSE06": -0.029}, "the_compound's_usual_phase": "monoclinic (P2₁/c)", "the_film's_energy_over_that_phase's_crystal_and_the_gases_meV_per_cation": {"r²SCAN+rVV10": 10.3, "r²SCAN": 11.9, "PBEsol": -0.4, "LDA": -86.4, "one-shot HSE06": 57.9}, "its_own_crystal's_part_of_that_meV_per_cation": {"r²SCAN+rVV10": 38.7, "r²SCAN": 54.6, "PBEsol": 55.2, "LDA": 43.3, "one-shot HSE06": 66.1}, "coverage": "8.15 × (H2O taken up) per nm²", "energy_of_the_change_from_the_bare_film_eV": {"for": "the whole cell", "r²SCAN+rVV10": -10.593, "r²SCAN": -9.647, "PBEsol": -9.306, "LDA": -11.52, "one-shot HSE06": -8.415, "methods_agree_on_the_sign": "yes"}}, "r²SCAN+rVV10_stress": {"about": "The film's stress beyond its crystal's, as the mean of its two faces. It's positive where a face would shrink, and x is along the cell's first axis.", "surface_stress_N_per_m": {"xx": 0.74, "yy": 1.13, "xy": -0.71}}, "r²SCAN+rVV10_polarisation": {"the_crystal's_bound_charge_by_formal_charges": "0.87 e on each face of the cell (38 μC/cm²), positive on the bottom", "opposite_charge_of_the_moved_ions_e": 1, "cations'_mean_shift_against_the_anions_along_x_y_and_the_normal_A": {"in_the_crystal": [0.0, -0.211, -0.197], "in_the_film's_middle": [0.001, -0.221, -0.217]}, "about_that_shift": "The film's is the crystal's, plus the mean change in each middle cation's offset from the centre of the 8 anions that are its nearest in the unstrained crystal.", "that_shift_in_the_middle_along_the_crystal's_as_percent_of_it": 107}, "levels_eV": {"the_top's_vacuum_over_the_bottom's": {"r²SCAN+rVV10": 0.0, "r²SCAN": -0.01, "PBEsol": 0.03, "LDA": 0.07}, "about_the_edges": "Against the vacuum beside each face. The film's own edges are its last filled and first empty levels, wherever in the film they lie. The crystal's edges are those of the bulk, placed by the mean potential at the middle layers' cations, so they leave out surface states and confinement.", "the_film's_own_edges": {"r²SCAN+rVV10": {"top": {"ionisation_energy": 5.54, "electron_affinity": 1.07}, "bottom": {"ionisation_energy": 5.55, "electron_affinity": 1.08}, "gap": 4.47}, "one-shot HSE06": {"top": {"ionisation_energy": 6.28, "electron_affinity": 0.86}, "bottom": {"ionisation_energy": 6.29, "electron_affinity": 0.87}, "gap": 5.42}}, "the_crystal's_edges": {"r²SCAN+rVV10": {"top": {"ionisation_energy": 5.51, "electron_affinity": 1.01}, "bottom": {"ionisation_energy": 5.52, "electron_affinity": 1.02}, "gap": 4.5}, "one-shot HSE06": {"top": {"ionisation_energy": 6.26, "electron_affinity": 0.54}, "bottom": {"ionisation_energy": 6.27, "electron_affinity": 0.55}, "gap": 5.72}}, "change_in_the_crystal's_ionisation_energy_from_the_bare_film_as_the_faces'_mean": {"r²SCAN+rVV10": -1.14, "one-shot HSE06": -1.15, "methods_agree_on_the_sign": "yes"}}, "r²SCAN+rVV10_structure": {"about": "Coordinations are Hoppe's effective ones, with their weighted bond lengths. An anion's charge is Bader's, with its hydrogens'. A face's anions are those down to 1.2 Å under its outer layer of cations.", "space_group_within_0.05_A": "P1", "its_cut_leaves_two_like_faces": false, "the_crystal": {"coordination": 6.8, "bond_A": 2.139, "bader_charge_e": 2.67, "anions": ["4 O on 3 cations at 2.11 Å, -1.33 e", "4 O on 4 cations at 2.18 Å, -1.34 e"]}, "layers_of_cations_from_the_top": {"coordination": [6.5, 6.9, 6.8, 6.8, 6.8, 6.8, 7.0, 6.0], "bond_A": [2.141, 2.144, 2.141, 2.141, 2.141, 2.139, 2.167, 2.104], "bader_charge_e": [2.67, 2.68, 2.67, 2.67, 2.67, 2.67, 2.67, 2.66]}, "spacings_between_them_A": [1.786, 1.827, 1.81, 1.825, 1.78, 1.906, 1.642], "their_changes_from_the_crystal's_percent": [-1.8, 0.5, -0.5, 0.4, -2.1, 4.8, -9.7], "each_face's_anions_and_any_foreign_ones_inside": {"top": ["3 O on 3 cations at 2.13 Å, -1.32 e", "1 OH on 1 cation at 2.20 Å, -0.70 e", "2 OH on 2 cations at 2.20 Å, -0.71 e", "2 OH2 on 1 cation at 2.35 Å, -0.00 e"], "bottom": ["1 O on 2 cations at 2.01 Å, -1.28 e", "2 O on 3 cations at 2.12 Å, -1.32 e", "1 OH on 1 cation at 2.11 Å, -0.70 e", "1 OH on 2 cations at 2.28 Å, -0.71 e", "1 OH on 3 cations at 2.29 Å, -0.69 e", "1 OH2 on 1 cation at 2.25 Å, -0.00 e"]}, "cell_A": [[5.039, 0.0, 0.0], [0.0, 7.304, 0.0], [0.0, 0.0, 31.9]], "fractional_positions": {"H": "0.8786 0.2955 0.7812; 0.8304 0.7665 0.7762; 0.7785 0.5565 0.7655; 0.3916 0.0949 0.7654; 0.2576 0.2835 0.7594; 0.1082 0.9789 0.7255; 0.1024 0.5409 0.7240; 0.6638 0.8132 0.2786; 0.8276 0.2287 0.2723; 0.2481 0.8387 0.2354; 0.0892 0.0268 0.2284; 0.1150 0.5799 0.2188", "O": "0.6993 0.6824 0.7653; 0.4352 0.2233 0.7636; 0.9393 0.3532 0.7558; 0.9178 0.9787 0.7303; 0.0833 0.6170 0.6994; 0.4688 0.9948 0.6984; 0.5638 0.4854 0.6982; 0.0594 0.2375 0.6708; 0.9188 0.8553 0.6437; 0.4431 0.7379 0.6429; 0.5296 0.2484 0.6415; 0.9299 0.4963 0.6131; 0.5437 0.9922 0.5878; 0.0748 0.1172 0.5857; 0.4606 0.5075 0.5852; 0.0720 0.7558 0.5564; 0.4581 0.2502 0.5310; 0.9220 0.3790 0.5288; 0.5409 0.7659 0.5281; 0.9297 0.0138 0.4990; 0.5417 0.5085 0.4740; 0.0786 0.6405 0.4722; 0.4614 0.0252 0.4714; 0.0810 0.2757 0.4451; 0.4556 0.7686 0.4171; 0.9183 0.8997 0.4142; 0.5470 0.2824 0.4131; 0.9209 0.5375 0.3877; 0.0742 0.1768 0.3621; 0.5250 0.0259 0.3588; 0.4449 0.5433 0.3582; 0.0591 0.8114 0.3281; 0.8684 0.4831 0.3054; 0.3971 0.2997 0.2995; 0.5247 0.7998 0.2992; 0.8579 0.1225 0.2896; 0.2527 0.9799 0.2398; 0.2398 0.6354 0.2377", "Hf": "0.7200 0.2264 0.7038; 0.2718 0.4737 0.6474; 0.7311 0.7318 0.5895; 0.2696 0.9909 0.5329; 0.7310 0.2509 0.4756; 0.2673 0.5063 0.4196; 0.7272 0.7615 0.3630; 0.2480 0.0448 0.3088", "Zr": "0.7074 0.7553 0.6947; 0.2657 0.0082 0.6392; 0.7331 0.2669 0.5825; 0.2662 0.5242 0.5256; 0.7339 0.7834 0.4684; 0.2654 0.0451 0.4129; 0.7202 0.3027 0.3500; 0.2353 0.5586 0.3013"}}, "notes_on_the_results": {"doubts": ["The bare film that its change counts from is only metastable, 0.21 J/m² over one that has left the phase, in r²SCAN+rVV10."]}, "run_times": ["a crystal's r²SCAN+rVV10 relaxation in VASP, with steps from PET-MAD, 2 runs (12 atoms): 255 to 281 s each on 16 vCPUs (AMD EPYC, Intel Xeon).", "a search of the faces with the learned potential PET-MAD, 5 runs (48 to 66 atoms): 270 to 1,143 s each on 16 vCPUs (AMD EPYC).", "a film's r²SCAN+rVV10 relaxation in VASP, with steps from PET-MAD, 9 runs (48 to 66 atoms): 386 to 1,364 s each on 16 vCPUs (AMD EPYC, Intel Xeon).", "relaxations with the learned potential PET-MAD, 6 runs (48 to 66 atoms): 33 to 87 s each on 8 vCPUs (AMD EPYC, Intel Xeon).", "a film's single points in VASP, in r²SCAN+rVV10, r²SCAN, PBEsol and the LDA, with Bader's charges by critic2, 2 runs (48 to 66 atoms): 1,048 to 1,227 s each on 16 vCPUs (AMD EPYC).", "a film's one-shot HSE06 single point in VASP, after one in r²SCAN+rVV10, 2 runs (48 to 66 atoms): 612 to 985 s each on 16 vCPUs (AMD EPYC, Intel Xeon).", "a crystal's single points in VASP, in r²SCAN+rVV10, r²SCAN, PBEsol and the LDA, with Bader's charges by critic2 (12 atoms): 143 s on 8 vCPUs (Intel Xeon).", "a crystal's one-shot HSE06 single point in VASP, after one in r²SCAN+rVV10, 3 runs (12 atoms): 174 to 288 s each on 8 vCPUs (AMD EPYC).", "a crystal's single points in VASP, in r²SCAN+rVV10, r²SCAN, PBEsol and the LDA, with Bader's charges by critic2, 2 runs (12 atoms): 169 to 322 s each on 16 vCPUs (AMD EPYC).", "a film's HSE06 single point in VASP, after one in r²SCAN+rVV10 (48 atoms): 5,408 s on 32 vCPUs (Intel Xeon).", "a crystal's HSE06 single point in VASP, after one in r²SCAN+rVV10 (12 atoms): 976 s on 32 vCPUs (AMD EPYC).", "a molecule's r²SCAN+rVV10 relaxation in VASP, and its single points in the other functionals (3 atoms): 457 s on 16 vCPUs (AMD EPYC)."]}